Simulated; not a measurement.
{"material": "amorphous SiO₂/largely crystalline HfO₂ with an oxide layer of 75% Ti and 25% Pr", "family": "dipole layers between amorphous silica and largely crystalline hafnia", "design": {"dopant": "Ti", "codopant": "Pr", "share": 25}, "added_cations_1e14_per_cm2": {"Pr": 1.81, "Ti": 5.44}, "method": "Learned potentials made this structure. NEP89 quenched the two films, and PET-MAD relaxed them, and then, with every mass set to 25 u, melted the middle of the stack at 5000 K, held it at 3200 K for 4.5 ps, cooled it to 1400 K in 9 ps and then to 100 K, and relaxed it. r²SCAN in our DFT code at 500 eV (PAW, Γ point, dipole correction) then relaxed it for up to 12 steps, towards 0.12 eV/Å. Atoms tagged 0 stayed where the potentials put them, and those tagged 2 moved as one body. The undoped stacks' and crystalline oxides' values were calculated beforehand in our DFT code, with the same PAW files. A threshold shift is the vacuum step of a blank, which is the same stack with a layer of HfO₂, less this stack's. The learned potential is poor for open 4f shells, so it melted La in place of Pr, and only the DFT relaxation tells the two apart. There Pr is trivalent, with its 4f electrons held in the core, so their levels are left out of the gap.", "check_against_measurements": "This method missed its check: for six elements, differences between mean shifts were 0.32 V off, where 0.25 was allowed and predicting no change gives 0.44. That supports a large change's direction, and not its size. The other quantities are unchecked. No measured shift was compared for Pr. Measured with Ti alone, in other stacks: about +0.25 V for 1 nm of its oxide (Maeng et al., Applied Physics Letters 96, 082905, 2010).", "limits": "There is no silicon channel, gate metal or fixed charge, and the layer was put at the interface by hand. The potentials have no explicit long-range electrostatics. PET-MAD's energies favour large dipoles more than r²SCAN's do, so it probably exaggerates differences between layers. The slab's free faces can set its gap. The melt's height is fixed by an assumed volume for each oxide, which the added thickness mostly repeats.", "note": "This is one small glass. Its step scatters from glass to glass by 0.6 to 1.2 V, depending on the layer, so only the mean of many is a prediction. A state's shares are as our DFT code divides it among the atoms, and another division would give other shares.", "caution": "Some of these results are doubtful; see the notes after them.", "zero_of_the_shifts": "The blank only adds HfO₂ to HfO₂, which should shift nothing, yet its vacuum step lies 0.26 ± 0.05 V from that of the stack with no layer, for an unknown cause. So the zero of these shifts is unsure by about that much, and those from the blank were mostly more negative than the measured ones. This layer's mean shift is negative from the blank and positive from the stack with no layer, so the calculation doesn't show which way it moves a threshold.", "threshold_shift_of_all_cells_V": {"mean": -0.144, "standard_error": 0.068, "cells": 127, "mean_from_the_stack_with_no_layer": 0.122}, "r2SCAN": {"vacuum_step_hafnia_less_silica_eV": -1.377, "slab_gap_eV": 3.336, "highest_filled_state_shares": {"O": 0.95, "Si": 0.01, "Hf": 0.02, "Ti": 0.01, "Pr": 0.0}, "lowest_empty_state_shares": {"O": 0.2, "Si": 0.0, "Hf": 0.03, "Ti": 0.77, "Pr": 0.0}, "threshold_shift_V": 0.286, "largest_force_left_eV_per_angstrom": 0.049, "dopants": {"Pr": {"effective_coordination_number": 5.07, "oxygen_bond_angstrom": 2.389, "share_of_its_oxygens_on_Si": 0.36, "share_of_its_oxygens_on_Hf": 0.36}, "Ti": {"effective_coordination_number": 4.36, "oxygen_bond_angstrom": 1.872, "share_of_its_oxygens_on_Si": 0.12, "share_of_its_oxygens_on_Hf": 0.67}}, "Si_O_Si_bridges": 44, "oxygens_on_one_Si": 8, "O_O_bonds": 0}, "structure_from_the_learned_potentials": {"cell_angstrom": [10.5, 10.5, 29.0], "elements": "O O O Si O O Si Si O O O O O O Si O O Si Si O O O Si O O Si Si Si Si O O O Si Si O O O O O O O O O Si O Si O O O O O O Si Si Si O Si O Si O Si O O Si O Si Si O O O O O O O Hf Hf O O O Hf O O O Hf O Hf Hf O O O O Hf O Hf O O Hf O Hf O Hf O O Hf O Hf O O O O O O Hf O O O O Hf Hf Hf O O O O O Hf O Hf O O O Hf Hf Hf O O Hf O Hf O O O O O Ti O O O O Ti Ti O O Ti O O Pr O Ti Ti O Pr O O O O O", "tags": "01010100010011000111100111110000001010000111001100110011100000001111001121211112211112222111111121111222212212222111221122211112121121122122112111111111111111111111111", "positions_angstrom": [[1.491, 1.993, 8.858], [2.673, 3.71, 10.55], [9.067, 2.102, 5.353], [6.605, 8.74, 14.409], [9.126, 8.83, 7.51], [2.315, 5.812, 12.25], [10.117, 4.784, 8.234], [3.852, 3.66, 6.522], [1.049, 8.034, 7.577], [6.53, 9.572, 12.97], [8.272, 7.332, 5.51], [5.706, 0.946, 8.08], [7.689, 2.122, 9.726], [0.207, 10.178, 8.979], [5.2, 6.271, 7.136], [8.322, 10.027, 5.315], [3.523, 3.583, 8.082], [0.884, 0.838, 9.834], [2.218, 4.241, 11.998], [0.583, 3.991, 12.145], [8.305, 8.553, 11.498], [2.605, 4.09, 5.609], [10.39, 8.672, 8.513], [2.031, 0.192, 10.791], [9.379, 6.133, 11.789], [8.651, 2.002, 11.007], [7.438, 9.901, 11.613], [9.79, 4.634, 11.384], [1.323, 4.971, 5.984], [8.034, 4.657, 5.706], [4.728, 7.453, 6.13], [4.507, 6.543, 8.584], [7.152, 0.854, 8.831], [3.943, 8.838, 6.426], [4.824, 6.657, 12.163], [4.949, 4.838, 6.432], [10.107, 4.641, 9.81], [9.481, 3.463, 7.53], [6.614, 1.457, 5.634], [8.233, 0.871, 7.612], [0.058, 4.29, 5.244], [7.036, 10.192, 10.015], [2.009, 0.228, 13.953], [3.908, 7.98, 9.295], [1.112, 4.947, 7.612], [1.286, 8.006, 5.964], [10.229, 1.559, 10.772], [3.891, 1.498, 9.692], [4.82, 10.1, 5.999], [6.773, 6.34, 7.397], [8.794, 1.884, 14.821], [10.126, 7.742, 9.804], [9.26, 3.594, 5.913], [5.319, 1.043, 6.489], [2.918, 2.716, 9.287], [2.831, 8.326, 12.909], [3.716, 0.221, 10.712], [9.29, 6.03, 7.595], [9.034, 8.709, 5.886], [0.013, 8.662, 5.236], [8.076, 6.075, 6.513], [2.578, 8.879, 5.576], [1.52, 6.485, 5.487], [8.101, 0.973, 5.989], [7.35, 7.305, 14.257], [3.256, 7.106, 11.95], [9.675, 7.705, 11.375], [0.256, 8.366, 12.327], [3.565, 8.89, 8.005], [4.25, 2.17, 6.093], [4.393, 9.289, 10.225], [7.162, 9.671, 15.596], [6.896, 5.365, 23.057], [7.607, 8.779, 18.334], [4.183, 5.602, 23.157], [5.903, 4.735, 18.089], [10.089, 10.086, 14.37], [9.346, 0.591, 18.947], [9.462, 3.338, 18.676], [4.3, 1.7, 23.197], [8.207, 0.251, 23.199], [4.582, 3.2, 18.49], [7.036, 3.902, 19.722], [9.24, 9.08, 19.295], [2.71, 0.529, 18.433], [6.965, 7.293, 22.371], [1.401, 3.558, 21.588], [5.262, 7.315, 23.59], [10.481, 3.483, 23.176], [5.89, 6.106, 16.31], [6.691, 3.424, 16.877], [9.068, 0.156, 15.97], [10.026, 7.282, 19.21], [5.651, 6.156, 13.902], [8.221, 1.505, 20.932], [10.199, 9.265, 17.222], [9.558, 9.073, 22.992], [2.296, 4.197, 20.004], [2.848, 8.996, 19.074], [8.69, 3.465, 11.727], [2.346, 5.584, 18.687], [8.024, 8.051, 23.764], [8.31, 6.176, 21.226], [9.174, 5.102, 22.751], [5.691, 1.949, 21.764], [6.161, 10.031, 17.725], [2.714, 2.109, 22.115], [4.894, 5.39, 21.342], [0.371, 5.407, 17.908], [2.329, 5.015, 22.594], [2.978, 10.492, 23.356], [8.483, 9.006, 21.282], [6.385, 3.871, 21.609], [4.77, 0.772, 16.817], [3.331, 9.578, 20.972], [3.533, 2.741, 15.754], [10.257, 6.762, 23.237], [4.173, 8.929, 22.826], [0.751, 1.236, 18.669], [7.847, 1.983, 18.929], [4.631, 3.65, 23.671], [5.491, 0.01, 23.317], [8.018, 3.29, 22.655], [4.334, 6.042, 18.324], [1.774, 2.856, 17.863], [9.212, 5.478, 19.33], [6.387, 0.5, 19.487], [9.385, 1.794, 22.534], [7.774, 5.754, 17.963], [0.206, 0.345, 23.144], [4.506, 8.721, 17.823], [4.025, 6.988, 16.49], [6.827, 0.11, 21.691], [0.08, 3.633, 16.858], [5.082, 8.214, 14.822], [2.877, 7.343, 23.052], [1.687, 0.213, 21.623], [2.167, 7.632, 17.626], [1.293, 6.82, 21.845], [5.798, 8.764, 21.424], [0.486, 1.788, 20.828], [10.492, 5.084, 21.093], [0.835, 8.789, 21.96], [2.276, 7.124, 20.079], [7.301, 3.025, 15.153], [2.889, 7.335, 10.361], [7.567, 1.018, 17.186], [8.169, 0.819, 12.016], [3.872, 5.779, 14.646], [1.263, 9.037, 13.731], [7.93, 5.888, 15.96], [9.315, 6.995, 16.059], [2.876, 3.435, 13.227], [2.792, 4.196, 15.058], [1.279, 7.958, 15.233], [4.368, 0.638, 12.081], [4.352, 0.747, 14.273], [2.669, 5.306, 16.622], [3.643, 2.043, 17.537], [0.375, 7.637, 16.771], [8.944, 4.389, 15.916], [0.346, 1.782, 13.653], [6.06, 2.204, 14.3], [1.001, 3.703, 15.063], [0.979, 9.884, 19.69], [10.476, 1.495, 16.761], [7.012, 4.75, 14.341]]}, "structure_after_r2SCAN": {"cell_angstrom": [10.5, 10.5, 29.0], "elements": "O O O Si O O Si Si O O O O O O Si O O Si Si O O O Si O O Si Si Si Si O O O Si Si O O O O O O O O O Si O Si O O O O O O Si Si Si O Si O Si O Si O O Si O Si Si O O O O O O O Hf Hf O O O Hf O O O Hf O Hf Hf O O O O Hf O Hf O O Hf O Hf O Hf O O Hf O Hf O O O O O O Hf O O O O Hf Hf Hf O O O O O Hf O Hf O O O Hf Hf Hf O O Hf O Hf O O O O O Ti O O O O Ti Ti O O Ti O O Pr O Ti Ti O Pr O O O O O", "tags": "01010100010011000111100111110000001010000111001100110011100000001111001121211112211112222111111121111222212212222111221122211112121121122122112111111111111111111111111", "positions_angstrom": [[1.491, 1.993, 8.858], [2.695, 3.72, 10.508], [9.067, 2.102, 5.353], [6.64, 8.732, 14.331], [9.126, 8.83, 7.51], [2.366, 5.79, 12.246], [10.117, 4.784, 8.234], [3.852, 3.66, 6.522], [1.049, 8.034, 7.577], [6.516, 9.565, 12.909], [8.272, 7.332, 5.51], [5.706, 0.946, 8.08], [7.7, 2.119, 9.723], [0.202, 10.176, 8.995], [5.2, 6.271, 7.136], [8.322, 10.027, 5.315], [3.523, 3.583, 8.082], [0.897, 0.834, 9.838], [2.242, 4.229, 11.956], [0.608, 3.984, 12.113], [8.33, 8.553, 11.483], [2.605, 4.09, 5.609], [10.39, 8.672, 8.513], [2.053, 0.19, 10.788], [9.405, 6.128, 11.788], [8.662, 1.994, 11.005], [7.443, 9.89, 11.571], [9.803, 4.629, 11.378], [1.323, 4.971, 5.984], [8.034, 4.657, 5.706], [4.728, 7.453, 6.13], [4.507, 6.543, 8.584], [7.152, 0.854, 8.831], [3.943, 8.838, 6.426], [4.859, 6.66, 12.057], [4.949, 4.838, 6.432], [10.108, 4.629, 9.804], [9.481, 3.463, 7.53], [6.614, 1.457, 5.634], [8.233, 0.871, 7.612], [0.058, 4.29, 5.244], [7.045, 10.17, 9.977], [2.108, 0.254, 13.892], [3.894, 7.964, 9.286], [1.112, 4.947, 7.612], [1.286, 8.006, 5.964], [10.255, 1.554, 10.802], [3.888, 1.473, 9.64], [4.82, 10.1, 5.999], [6.773, 6.34, 7.397], [8.867, 1.882, 14.684], [10.12, 7.719, 9.78], [9.26, 3.594, 5.913], [5.319, 1.043, 6.489], [2.923, 2.702, 9.27], [2.891, 8.333, 12.848], [3.742, 0.207, 10.679], [9.29, 6.03, 7.595], [9.034, 8.709, 5.886], [0.013, 8.662, 5.236], [8.076, 6.075, 6.513], [2.578, 8.879, 5.576], [1.52, 6.485, 5.487], [8.101, 0.973, 5.989], [7.408, 7.319, 14.154], [3.281, 7.095, 11.903], [9.694, 7.698, 11.354], [0.308, 8.354, 12.267], [3.565, 8.89, 8.005], [4.25, 2.17, 6.093], [4.401, 9.258, 10.213], [7.227, 9.661, 15.502], [6.97, 5.348, 22.912], [7.678, 8.752, 18.199], [4.258, 5.586, 23.012], [5.991, 4.725, 17.938], [10.178, 10.101, 14.252], [9.422, 0.574, 18.79], [9.534, 3.313, 18.548], [4.375, 1.683, 23.051], [8.282, 0.234, 23.054], [4.678, 3.17, 18.352], [7.103, 3.875, 19.575], [9.31, 9.068, 19.149], [2.791, 0.516, 18.316], [7.04, 7.276, 22.226], [1.476, 3.542, 21.443], [5.336, 7.298, 23.445], [10.556, 3.466, 23.031], [5.98, 6.1, 16.174], [6.746, 3.445, 16.687], [9.136, 0.173, 15.836], [10.093, 7.27, 19.072], [5.733, 6.144, 13.773], [8.307, 1.48, 20.788], [10.27, 9.271, 17.091], [9.632, 9.056, 22.847], [2.371, 4.175, 19.863], [2.915, 8.976, 18.942], [8.706, 3.458, 11.722], [2.428, 5.567, 18.555], [8.099, 8.034, 23.618], [8.385, 6.159, 21.081], [9.248, 5.085, 22.606], [5.765, 1.932, 21.618], [6.24, 10.016, 17.594], [2.789, 2.092, 21.97], [4.968, 5.373, 21.197], [0.456, 5.369, 17.804], [2.404, 4.998, 22.449], [3.053, 10.475, 23.211], [8.557, 8.989, 21.137], [6.46, 3.854, 21.464], [4.837, 0.737, 16.68], [3.404, 9.557, 20.829], [3.621, 2.718, 15.628], [10.331, 6.745, 23.092], [4.248, 8.912, 22.681], [0.827, 1.214, 18.522], [7.92, 1.964, 18.804], [4.705, 3.633, 23.526], [5.566, -0.007, 23.172], [8.093, 3.273, 22.51], [4.407, 6.006, 18.176], [1.858, 2.83, 17.726], [9.298, 5.458, 19.204], [6.455, 0.481, 19.352], [9.46, 1.778, 22.388], [7.863, 5.724, 17.831], [0.28, 0.328, 22.999], [4.587, 8.697, 17.701], [4.109, 6.992, 16.372], [6.902, 0.093, 21.546], [0.14, 3.624, 16.741], [5.127, 8.21, 14.754], [2.951, 7.326, 22.907], [1.762, 0.196, 21.478], [2.242, 7.621, 17.496], [1.368, 6.803, 21.7], [5.873, 8.747, 21.278], [0.562, 1.771, 20.678], [10.564, 5.065, 20.951], [0.91, 8.772, 21.814], [2.357, 7.099, 19.944], [7.386, 3.036, 14.978], [2.852, 7.323, 10.329], [7.634, 1.023, 17.057], [8.162, 0.805, 11.984], [3.978, 5.731, 14.528], [1.327, 9.074, 13.647], [8.008, 5.874, 15.837], [9.405, 6.979, 15.955], [2.897, 3.361, 13.139], [2.869, 4.191, 14.963], [1.368, 7.977, 15.123], [4.458, 0.648, 11.996], [4.417, 0.781, 14.199], [2.717, 5.307, 16.481], [3.716, 2.019, 17.419], [0.454, 7.648, 16.645], [9.027, 4.376, 15.774], [0.461, 1.819, 13.577], [6.136, 2.245, 14.116], [1.075, 3.695, 14.962], [1.053, 9.856, 19.54], [10.553, 1.495, 16.608], [7.111, 4.766, 14.186]]}, "notes_on_the_results": {"known_limit": "Where our DFT code holds a lanthanide's 4f shell in the core, it uses pslibrary's PAW files with an added f projector. That projector was set by agreement with VASP, so a repeat in VASP isn't wholly independent. "}, "run_times": ["melt and quench of 2 cells with the learned potential PET-MAD, 64 runs (167 atoms): 2,218 to 6,392 s each on 4 vCPUs (AMD EPYC, Intel Xeon).", "r²SCAN relaxation in our DFT code, 128 runs (167 atoms): 130 to 1,013 s each on 16 vCPUs (AMD EPYC, Intel Xeon).", "HSE06 single point in our DFT code, 4 runs (167 atoms): 500 to 757 s each on 16 vCPUs (AMD EPYC)."]}